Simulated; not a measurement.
{"material": "amorphous SiO₂/largely crystalline HfO₂ with an oxide layer of Ga, at 3.6×10¹⁴ cations/cm²", "family": "thinner and thicker dipole layers between amorphous silica and largely crystalline hafnia", "design": {"dopant": "Ga", "codopant": null, "share": 50, "cations": 4}, "added_cations_1e14_per_cm2": {"Ga": 3.63}, "method": "Learned potentials made this structure. NEP89 quenched the two films, and PET-MAD relaxed them, and then, with every mass set to 25 u, melted the middle of the stack at 5000 K, held it at 3200 K for 4.5 ps, cooled it to 1400 K in 9 ps and then to 100 K, and relaxed it. r²SCAN at 500 eV (PAW, Γ point, dipole correction) then relaxed it for up to 12 steps, towards 0.12 eV/Å. Atoms tagged 0 stayed where the potentials put them, and those tagged 2 moved as one body. The undoped stacks' and crystalline oxides' values were calculated beforehand in the DFT code, with the same PAW files. A threshold shift is the vacuum step of a blank, which is the same stack with a layer of HfO₂, less this stack's. The blank's layer has as many cations as this one. What HSE06 adds to the blank is taken from a blank with eight. No cell was tested for whether bonds still join the silica to the hafnia.", "check_against_measurements": "At this dose the method failed its check. With La, Al and Y, mean shifts from the blank were 0.165 V off, where predicting no shift gives 0.166, though the three came out in the measured order. From the stack with no layer, which wasn't the check's zero, they were 0.05 V off. The measured values were interpolated or scaled from other doses, and the other elements and quantities are unchecked at this one. No measured shift was compared for Ga.", "limits": "There is no silicon channel, gate metal or fixed charge, and the layer was put at the interface by hand. The potentials have no explicit long-range electrostatics. PET-MAD's energies favour large dipoles more than r²SCAN's do, so it probably exaggerates differences between layers. The slab's free faces can set its gap. The melt's height is fixed by an assumed volume for each oxide, which the added thickness mostly repeats.", "note": "This is one small glass. Its step scatters from glass to glass by 0.6 to 1.2 V, depending on the layer, so only the mean of many is a prediction. A state's shares are as the DFT code divides it among the atoms, and another division would give other shares.", "zero_of_the_shifts": "The blank only adds HfO₂ to HfO₂, which should shift nothing, yet its vacuum step lies 0.21 ± 0.05 V from that of the stack with no layer, for an unknown cause. So the zero of these shifts is unsure by about that much, and those from the blank were mostly more negative than the measured ones.", "threshold_shift_of_all_cells_V": {"mean": 0.1, "standard_error": 0.074, "cells": 126, "mean_from_the_stack_with_no_layer": 0.311}, "r2SCAN": {"vacuum_step_hafnia_less_silica_eV": -2.183, "slab_gap_eV": 3.771, "highest_filled_state_shares": {"O": 0.96, "Si": 0.01, "Hf": 0.02, "Ga": 0.02}, "lowest_empty_state_shares": {"O": 0.39, "Si": 0.0, "Hf": 0.61, "Ga": 0.0}, "threshold_shift_V": 0.912, "largest_force_left_eV_per_angstrom": 0.089, "dopants": {"Ga": {"effective_coordination_number": 3.76, "oxygen_bond_angstrom": 1.828, "share_of_its_oxygens_on_Si": 0.47, "share_of_its_oxygens_on_Hf": 0.6}}, "Si_O_Si_bridges": 41, "oxygens_on_one_Si": 14, "O_O_bonds": 0}, "structure_from_the_learned_potentials": {"cell_angstrom": [10.5, 10.5, 28.0], "elements": "O Si O O O Si Si Si Si O O Si O O O O Si O O O O O O Si O Si O O O O O Si O O O O Si O O Si O O Si O Si Si O O O Si Si Si Si O Si Si O Si O O O Si Si O O O O O O O O O O Hf O O O Hf Hf Hf O O O Hf O O O O Hf Hf Hf Hf O Hf Hf O O O O O Hf Hf O O O Hf Hf Hf O O O O O O O Hf O O O O O O O Hf O O Hf Hf Hf O O Hf O O O O Hf O O O O O O Hf Ga Ga Ga O Ga O O O O O", "tags": "1001110111111100000110001101011101111010101110000101000111010000011100012222111221212111111121221122212122212222111211122112121221112211221122121111111111", "positions_angstrom": [[3.183, 10.392, 9.984], [4.524, 10.298, 5.999], [1.972, 4.996, 6.545], [1.138, 8.683, 10.097], [4.87, 7.569, 11.844], [6.499, 3.638, 11.544], [3.104, 3.962, 7.116], [1.732, 5.644, 13.848], [8.607, 10.094, 12.856], [0.418, 5.139, 13.124], [8.397, 6.753, 12.987], [2.747, 9.753, 13.742], [3.324, 0.729, 13.88], [7.158, 2.66, 10.382], [4.598, 0.019, 7.637], [3.506, 0.895, 5.336], [0.924, 6.164, 7.01], [7.426, 4.479, 6.392], [9.435, 8.549, 8.709], [2.634, 6.524, 12.797], [9.082, 8.978, 11.792], [1.912, 10.171, 6.941], [0.801, 6.593, 8.58], [9.848, 1.529, 6.344], [2.671, 4.463, 14.44], [8.561, 7.456, 11.563], [3.828, 8.836, 5.775], [0.827, 0.748, 10.67], [4.62, 3.964, 6.448], [4.889, 6.176, 14.146], [4.989, 6.439, 9.498], [0.044, 7.66, 9.522], [3.237, 8.404, 8.294], [7.024, 9.978, 13.098], [7.214, 7.418, 10.66], [3.808, 8.55, 14.002], [1.814, 9.978, 10.76], [7.57, 10.186, 7.592], [0.289, 1.062, 16.693], [2.565, 8.672, 6.819], [9.801, 2.794, 10.424], [9.697, 3.078, 6.75], [8.965, 2.875, 17.97], [9.255, 9.791, 14.331], [5.639, 7.597, 10.443], [2.15, 1.126, 6.219], [9.974, 0.565, 7.657], [9.91, 5.659, 6.626], [6.497, 2.114, 6.98], [4.788, 4.848, 9.399], [7.138, 0.727, 6.409], [9.801, 1.22, 10.829], [8.919, 4.444, 7.098], [8.658, 4.427, 8.717], [4.135, 9.626, 8.922], [8.468, 3.641, 10.112], [5.407, 9.008, 9.682], [4.079, 7.162, 13.172], [6.092, 4.233, 8.594], [2.06, 9.602, 12.302], [2.488, 2.455, 7.115], [8.942, 10.105, 8.475], [6.124, 3.7, 7.051], [1.508, 7.546, 6.336], [8.492, 1.073, 5.564], [7.977, 4.593, 11.412], [8.798, 0.372, 9.876], [9.754, 6.812, 10.646], [3.309, 4.565, 8.581], [6.03, 0.002, 5.463], [0.724, 1.404, 5.486], [5.099, 4.254, 10.914], [3.482, 2.766, 20.846], [5.232, 3.883, 21.127], [10.485, 5.293, 20.645], [5.225, 5.254, 22.596], [4.156, 6.524, 16.988], [6.866, 0.957, 18.695], [6.907, 5.191, 18.097], [6.984, 1.3, 22.237], [6.982, 0.043, 20.655], [9.068, 1.482, 18.775], [1.73, 0.004, 22.609], [7.059, 3.05, 14.996], [6.979, 8.017, 20.838], [4.948, 9.19, 18.949], [1.698, 9.318, 18.981], [9.032, 9.181, 19.043], [1.742, 7.959, 16.558], [3.434, 0.081, 18.513], [0.032, 5.344, 18.561], [4.353, 4.799, 15.472], [3.47, 5.294, 20.646], [1.717, 2.569, 17.368], [8.735, 3.882, 21.13], [8.728, 5.256, 22.597], [1.684, 1.378, 18.903], [5.213, 4.52, 18.936], [8.737, 0.004, 22.607], [5.232, 0.004, 22.61], [5.229, 9.134, 21.137], [3.389, 5.364, 18.482], [3.479, 0.042, 20.653], [7.462, 2.773, 17.393], [10.484, 2.767, 20.848], [3.475, 6.545, 22.231], [1.732, 3.884, 21.134], [0.087, 10.442, 18.54], [10.483, 0.044, 20.649], [10.478, 8.018, 20.841], [5.236, 2.447, 22.657], [1.724, 7.697, 22.66], [8.689, 4.145, 19.03], [1.558, 6.556, 18.103], [5.018, 1.392, 18.698], [3.483, 1.297, 22.237], [5.265, 10.201, 15.785], [3.138, 4.042, 17.036], [7.064, 9.877, 17.657], [1.734, 2.446, 22.664], [5.23, 7.694, 22.659], [1.477, 6.637, 15.173], [1.614, 9.478, 14.928], [6.977, 6.547, 22.226], [6.373, 4.829, 16.255], [6.974, 5.293, 20.641], [5.31, 8.478, 17.048], [8.73, 9.135, 21.133], [10.484, 1.295, 22.237], [4.98, 2.854, 15.301], [6.659, 7.161, 18.054], [8.344, 8.21, 17.366], [6.986, 2.768, 20.843], [8.725, 7.696, 22.658], [10.374, 8.936, 16.846], [1.701, 4.102, 19.014], [1.728, 9.135, 21.134], [3.477, 8.017, 20.847], [3.33, 9.05, 17.009], [6.387, 3.214, 13.056], [1.728, 5.255, 22.608], [8.733, 2.447, 22.664], [9.061, 6.317, 17.663], [10.478, 6.548, 22.231], [9.137, 5.153, 13.27], [0.05, 10.312, 15.392], [6.909, 10.046, 14.914], [9.234, 1.012, 12.335], [4.245, 1.188, 15.35], [10.293, 3.579, 17.314], [8.653, 4.059, 14.566], [7.117, 8.352, 15.765], [7.576, 1.219, 15.252], [3.074, 1.247, 16.78]]}, "structure_after_r2SCAN": {"cell_angstrom": [10.5, 10.5, 28.0], "elements": "O Si O O O Si Si Si Si O O Si O O O O Si O O O O O O Si O Si O O O O O Si O O O O Si O O Si O O Si O Si Si O O O Si Si Si Si O Si Si O Si O O O Si Si O O O O O O O O O O Hf O O O Hf Hf Hf O O O Hf O O O O Hf Hf Hf Hf O Hf Hf O O O O O Hf Hf O O O Hf Hf Hf O O O O O O O Hf O O O O O O O Hf O O Hf Hf Hf O O Hf O O O O Hf O O O O O O Hf Ga Ga Ga O Ga O O O O O", "tags": "1001110111111100000110001101011101111010101110000101000111010000011100012222111221212111111121221122212122212222111211122112121221112211221122121111111111", "positions_angstrom": [[3.167, 10.392, 9.978], [4.524, 10.298, 5.999], [1.972, 4.996, 6.545], [1.123, 8.682, 10.08], [4.717, 7.632, 11.842], [6.448, 3.595, 11.526], [3.104, 3.962, 7.116], [1.539, 5.685, 13.8], [8.447, 10.16, 12.844], [0.259, 5.117, 13.06], [8.339, 6.78, 13.012], [2.568, 9.793, 13.743], [3.11, 0.781, 13.888], [7.136, 2.648, 10.36], [4.598, 0.019, 7.637], [3.506, 0.895, 5.336], [0.924, 6.164, 7.01], [7.426, 4.479, 6.392], [9.435, 8.549, 8.709], [2.455, 6.577, 12.771], [8.916, 9.018, 11.812], [1.912, 10.171, 6.941], [0.801, 6.593, 8.58], [9.848, 1.529, 6.344], [2.466, 4.517, 14.429], [8.489, 7.473, 11.582], [3.828, 8.836, 5.775], [0.798, 0.757, 10.656], [4.62, 3.964, 6.448], [4.696, 6.21, 14.121], [4.948, 6.426, 9.526], [0.028, 7.653, 9.523], [3.237, 8.404, 8.294], [6.855, 10.16, 13.072], [7.123, 7.364, 10.72], [3.615, 8.575, 14.048], [1.784, 9.986, 10.729], [7.57, 10.186, 7.592], [0.059, 1.136, 16.673], [2.565, 8.672, 6.819], [9.771, 2.8, 10.44], [9.697, 3.078, 6.75], [8.676, 2.986, 17.969], [9.019, 9.847, 14.348], [5.561, 7.593, 10.472], [2.15, 1.126, 6.219], [9.974, 0.565, 7.657], [9.91, 5.659, 6.626], [6.497, 2.114, 6.98], [4.774, 4.836, 9.393], [7.138, 0.727, 6.409], [9.772, 1.223, 10.828], [8.919, 4.444, 7.098], [8.658, 4.427, 8.717], [4.135, 9.626, 8.922], [8.444, 3.639, 10.107], [5.396, 9.004, 9.694], [3.899, 7.215, 13.153], [6.092, 4.233, 8.594], [1.986, 9.597, 12.273], [2.488, 2.455, 7.115], [8.942, 10.105, 8.475], [6.124, 3.7, 7.051], [1.508, 7.546, 6.336], [8.492, 1.073, 5.564], [7.929, 4.562, 11.435], [8.777, 0.375, 9.873], [9.704, 6.86, 10.668], [3.309, 4.565, 8.581], [6.03, 0.002, 5.463], [0.724, 1.404, 5.486], [5.067, 4.227, 10.904], [3.183, 2.899, 20.837], [4.933, 4.016, 21.119], [10.186, 5.426, 20.637], [4.926, 5.387, 22.588], [3.83, 6.643, 16.951], [6.596, 1.053, 18.67], [6.642, 5.308, 18.086], [6.686, 1.433, 22.228], [6.684, 0.176, 20.646], [8.794, 1.587, 18.756], [1.432, 0.137, 22.6], [6.864, 3.126, 15.004], [6.68, 8.15, 20.829], [4.644, 9.294, 18.949], [1.42, 9.447, 18.999], [8.75, 9.297, 19.022], [1.526, 8.011, 16.491], [3.153, 0.201, 18.501], [-0.249, 5.451, 18.548], [4.118, 4.882, 15.471], [3.171, 5.427, 20.637], [1.438, 2.673, 17.352], [8.437, 4.015, 21.122], [8.43, 5.389, 22.589], [1.406, 1.501, 18.891], [4.926, 4.664, 18.928], [8.438, 0.137, 22.598], [4.934, 0.138, 22.602], [4.931, 9.268, 21.129], [3.1, 5.474, 18.456], [3.18, 0.175, 20.645], [7.168, 2.904, 17.408], [10.186, 2.9, 20.839], [3.177, 6.678, 22.222], [1.434, 4.017, 21.125], [-0.187, 10.54, 18.523], [10.185, 0.177, 20.641], [10.179, 8.151, 20.832], [4.937, 2.58, 22.648], [1.426, 7.83, 22.652], [8.412, 4.245, 19.035], [1.257, 6.665, 18.07], [4.755, 1.488, 18.711], [3.185, 1.43, 22.228], [5.044, 10.329, 15.77], [2.871, 4.143, 17.033], [6.757, 9.939, 17.686], [1.436, 2.579, 22.655], [4.931, 7.827, 22.65], [1.232, 6.683, 15.116], [1.38, 9.527, 14.879], [6.678, 6.68, 22.218], [6.132, 4.939, 16.252], [6.676, 5.426, 20.633], [5.046, 8.611, 17.032], [8.431, 9.268, 21.125], [10.185, 1.428, 22.229], [4.771, 2.951, 15.262], [6.366, 7.274, 18.018], [8.074, 8.306, 17.338], [6.687, 2.901, 20.834], [8.427, 7.83, 22.649], [10.146, 9.001, 16.831], [1.409, 4.221, 19.006], [1.429, 9.268, 21.125], [3.179, 8.15, 20.838], [3.054, 9.181, 16.997], [6.311, 3.158, 13.034], [1.43, 5.388, 22.599], [8.435, 2.58, 22.655], [8.747, 6.41, 17.694], [10.179, 6.682, 22.222], [8.979, 5.126, 13.228], [-0.171, 10.368, 15.385], [6.71, 10.171, 14.895], [9.191, 1.026, 12.332], [4.009, 1.298, 15.347], [10.004, 3.678, 17.307], [8.47, 4.127, 14.603], [6.871, 8.477, 15.743], [7.395, 1.31, 15.348], [2.833, 1.382, 16.773]]}, "run_times": ["melt and quench of 2 cells with the learned potential PET-MAD, 64 runs (154 atoms): 1,950 to 4,652 s each on 4 vCPUs (AMD EPYC, Intel Xeon).", "r²SCAN relaxation, 128 runs (154 atoms): 86 to 663 s each on 16 vCPUs (AMD EPYC, Intel Xeon).", "HSE06 single point, 4 runs (154 atoms): 330 to 685 s each on 16 vCPUs (AMD EPYC, Intel Xeon)."]}